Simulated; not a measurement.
{"material": "amorphous SiO₂/largely crystalline HfO₂ with an oxide layer of La, at 10.9×10¹⁴ cations/cm²", "family": "thinner and thicker dipole layers between amorphous silica and largely crystalline hafnia", "design": {"dopant": "La", "codopant": null, "share": 50, "cations": 12}, "added_cations_1e14_per_cm2": {"La": 10.88}, "method": "Learned potentials made this structure. NEP89 quenched the two films, and PET-MAD relaxed them, and then, with every mass set to 25 u, melted the middle of the stack at 5000 K, held it at 3200 K for 4.5 ps, cooled it to 1400 K in 9 ps and then to 100 K, and relaxed it. r²SCAN at 500 eV (PAW, Γ point, dipole correction) then relaxed it for up to 12 steps, towards 0.12 eV/Å. Atoms tagged 0 stayed where the potentials put them, and those tagged 2 moved as one body. The undoped stacks' and crystalline oxides' values were calculated beforehand in the DFT code, with the same PAW files. A threshold shift is the vacuum step of a blank, which is the same stack with a layer of HfO₂, less this stack's. The blank's layer has as many cations as this one. What HSE06 adds to the blank is taken from a blank with eight. No cell was tested for whether bonds still join the silica to the hafnia.", "check_against_measurements": "At this dose the method failed its check. With La, Al and Y, mean shifts from the blank were 0.37 V off, where predicting no shift gives 0.29, though the three came out in the measured order. From the stack with no layer, which wasn't the check's zero, they were 0.20 V off. The measured values were interpolated or scaled from other doses, and the other elements and quantities are unchecked at this one. Measured with La alone, in other stacks: −55 mV for each 10¹⁴/cm² (Suarez-Segovia et al., IEEE Electron Device Letters), and −0.35 V from a cap of unknown dose (Sato et al., VLSI Symposium 2008).", "limits": "There is no silicon channel, gate metal or fixed charge, and the layer was put at the interface by hand. The potentials have no explicit long-range electrostatics. PET-MAD's energies favour large dipoles more than r²SCAN's do, so it probably exaggerates differences between layers. The slab's free faces can set its gap. The melt's height is fixed by an assumed volume for each oxide, which the added thickness mostly repeats.", "note": "This is one small glass. Its step scatters from glass to glass by 0.6 to 1.2 V, depending on the layer, so only the mean of many is a prediction. A state's shares are as the DFT code divides it among the atoms, and another division would give other shares.", "zero_of_the_shifts": "The blank only adds HfO₂ to HfO₂, which should shift nothing, yet its vacuum step lies 0.41 ± 0.05 V from that of the stack with no layer, for an unknown cause. So the zero of these shifts is unsure by about that much, and those from the blank were mostly more negative than the measured ones.", "threshold_shift_of_all_cells_V": {"mean": -0.911, "standard_error": 0.063, "cells": 128, "mean_from_the_stack_with_no_layer": -0.501}, "r2SCAN": {"vacuum_step_hafnia_less_silica_eV": -1.982, "slab_gap_eV": 3.555, "highest_filled_state_shares": {"Si": 0.01, "O": 0.88, "Hf": 0.01, "La": 0.11}, "lowest_empty_state_shares": {"Si": 0.0, "O": 0.38, "Hf": 0.62, "La": 0.0}, "threshold_shift_V": -0.58, "largest_force_left_eV_per_angstrom": 0.091, "dopants": {"La": {"effective_coordination_number": 5.52, "oxygen_bond_angstrom": 2.431, "share_of_its_oxygens_on_Si": 0.4, "share_of_its_oxygens_on_Hf": 0.43}}, "Si_O_Si_bridges": 42, "oxygens_on_one_Si": 12, "O_O_bonds": 0}, "structure_from_the_learned_potentials": {"cell_angstrom": [10.5, 10.5, 31.0], "elements": "Si O O O O O Si Si Si O O Si O O O O Si O Si O O Si Si O O O Si O O Si O O Si Si O Si O Si O O Si Si Si O O O O O Si O O O O O O O O O Si O O O Si O Si O Si O O O Si O Hf Hf Hf O O O O O O O O O O O O Hf Hf Hf O O Hf Hf Hf O Hf Hf O Hf Hf O O O O O Hf O O O Hf Hf O Hf O O O Hf O Hf O O O O O O O O Hf O O O O O O Hf Hf Hf O Hf O O O O O O La O La O La O O O O La La O La O La La O La O La O La O La O O O O", "tags": "111000101110100101011000000101000111100011001001010100101011011010010101222211222112211111121122212121211122111121112212211112222212212122211122111111111111111111111111111111", "positions_angstrom": [[7.707, 5.415, 10.877], [8.993, 5.263, 9.894], [3.353, 8.726, 12.091], [1.648, 9.165, 5.645], [3.771, 7.743, 5.267], [7.476, 1.032, 5.908], [4.212, 10.137, 11.808], [8.667, 5.42, 8.321], [2.672, 7.926, 15.837], [4.864, 10.33, 13.269], [6.663, 4.271, 10.349], [5.131, 8.196, 6.054], [2.438, 0.142, 18.338], [7.151, 5.95, 8.201], [3.136, 3.356, 7.21], [9.308, 8.681, 11.502], [9.757, 3.975, 6.299], [6.932, 9.916, 15.358], [4.71, 3.02, 7.182], [5.047, 10.213, 10.424], [1.776, 4.332, 9.426], [0.182, 9.459, 6.261], [2.316, 7.725, 5.963], [6.136, 0.165, 7.93], [9.752, 8.157, 5.924], [8.655, 4.036, 7.487], [6.038, 0.501, 6.37], [1.234, 8.584, 10.667], [9.465, 2.635, 5.494], [1.732, 4.58, 11.069], [4.958, 1.707, 6.244], [1.26, 6.576, 5.544], [10.224, 6.617, 6.109], [2.511, 7.705, 11.073], [5.247, 2.467, 11.473], [6.016, 2.817, 10.084], [8.101, 5.16, 12.41], [5.891, 5.716, 7.212], [1.317, 1.88, 8.512], [0.708, 3.971, 7.016], [6.389, 0.064, 9.521], [3.769, 2.436, 12.12], [0.189, 0.71, 8.671], [9.818, 6.382, 7.68], [7.04, 8.812, 12.633], [0.458, 9.828, 7.837], [9.933, 0.17, 5.545], [6.994, 1.526, 9.949], [9.016, 1.282, 6.261], [0.506, 10.208, 12.743], [6.062, 6.858, 6.038], [10.431, 0.325, 10.211], [9.345, 1.273, 7.882], [4.539, 5.926, 8.104], [3.622, 7.59, 9.918], [2.402, 7.455, 7.573], [0.506, 4.019, 11.902], [9.585, 5.311, 5.37], [0.146, 9.618, 11.292], [3.878, 2.457, 13.722], [4.741, 8.423, 7.625], [5.836, 5.654, 13.856], [7.45, 5.503, 13.897], [5.104, 2.772, 8.727], [7.697, 8.458, 11.225], [5.697, 9.625, 5.548], [1.774, 3.389, 8.081], [2.082, 6.183, 11.444], [5.662, 4.224, 6.612], [1.312, 8.659, 15.319], [3.788, 7.325, 8.38], [7.418, 9.402, 9.925], [4.411, 4.505, 25.293], [7.911, 9.758, 25.311], [6.16, 1.841, 24.196], [7.911, 0.726, 23.919], [6.063, 9.779, 21.807], [6.068, 4.565, 21.762], [6.162, 8.464, 25.68], [4.412, 3.252, 23.708], [7.914, 8.507, 23.726], [9.652, 7.625, 21.919], [7.741, 2.205, 20.001], [6.158, 5.653, 25.726], [6.157, 0.407, 25.732], [4.36, 1.94, 20.108], [6.143, 2.036, 22.054], [4.409, 10.086, 17.623], [4.408, 8.489, 21.501], [6.216, 5.892, 20.161], [6.178, 7.273, 22.075], [4.411, 0.725, 23.911], [9.678, 6.435, 20.058], [1.074, 3.457, 21.538], [4.41, 9.76, 25.308], [0.91, 0.726, 23.912], [0.91, 4.507, 25.299], [7.763, 3.399, 21.623], [4.413, 8.505, 23.725], [6.135, 0.723, 20.391], [7.909, 4.505, 25.297], [9.354, 9.128, 16.389], [2.66, 0.41, 25.729], [6.177, 0.567, 18.351], [8.156, 10.172, 20.382], [0.459, 4.891, 20.228], [2.662, 7.095, 24.206], [9.657, 3.213, 25.672], [0.529, 10.246, 20.65], [7.945, 6.858, 14.683], [4.352, 3.462, 21.542], [1.126, 8.569, 21.651], [9.664, 8.466, 25.682], [7.718, 8.586, 21.627], [9.582, 6.914, 18.164], [4.59, 7.152, 20.001], [7.911, 5.981, 23.913], [9.66, 1.844, 24.2], [2.624, 2.051, 22.042], [9.662, 7.096, 24.207], [2.662, 5.654, 25.726], [4.595, 4.534, 19.77], [9.912, 0.759, 18.186], [0.969, 7.584, 19.924], [2.707, 4.582, 21.541], [2.662, 3.214, 25.664], [0.906, 3.253, 23.714], [9.662, 0.409, 25.733], [2.661, 1.842, 24.195], [7.91, 3.254, 23.711], [6.736, 5.11, 18.395], [9.66, 5.654, 25.726], [0.912, 5.978, 23.912], [1.096, 2.201, 19.923], [0.911, 8.504, 23.725], [9.627, 1.108, 20.041], [0.911, 9.76, 25.307], [6.161, 7.096, 24.205], [6.159, 3.212, 25.666], [2.642, 0.692, 20.319], [3.118, 4.111, 17.297], [9.666, 2.396, 21.916], [4.412, 5.978, 23.908], [2.661, 8.466, 25.679], [5.758, 3.556, 15.825], [10.092, 3.88, 16.835], [9.885, 2.948, 13.725], [4.409, 1.195, 16.468], [0.581, 8.969, 17.798], [3.062, 3.765, 11.588], [1.172, 2.509, 17.315], [2.453, 7.47, 17.385], [5.611, 8.486, 17.284], [3.658, 9.264, 15.788], [1.055, 1.856, 15.066], [7.624, 9.205, 17.778], [8.432, 5.302, 16.814], [8.304, 5.086, 20.738], [2.372, 0.245, 14.289], [3.136, 0.933, 11.744], [5.247, 3.113, 17.945], [6.202, 1.476, 14.613], [4.428, 9.919, 19.871], [3.967, 4.549, 14.964], [2.772, 9.802, 21.749], [2.716, 5.841, 19.231], [8.133, 4.252, 14.687], [5.632, 8.171, 14.537], [7.684, 7.507, 19.942], [8.992, 9.465, 14.212], [7.226, 6.956, 10.791], [8.443, 1.278, 13.823], [2.7, 7.337, 22.088], [3.437, 6.847, 14.927]]}, "structure_after_r2SCAN": {"cell_angstrom": [10.5, 10.5, 31.0], "elements": "Si O O O O O Si Si Si O O Si O O O O Si O Si O O Si Si O O O Si O O Si O O Si Si O Si O Si O O Si Si Si O O O O O Si O O O O O O O O O Si O O O Si O Si O Si O O O Si O Hf Hf Hf O O O O O O O O O O O O Hf Hf Hf O O Hf Hf Hf O Hf Hf O Hf Hf O O O O O Hf O O O Hf Hf O Hf O O O Hf O Hf O O O O O O O O Hf O O O O O O Hf Hf Hf O Hf O O O O O O La O La O La O O O O La La O La O La La O La O La O La O La O O O O", "tags": "111000101110100101011000000101000111100011001001010100101011011010010101222211222112211111121122212121211122111121112212211112222212212122211122111111111111111111111111111111", "positions_angstrom": [[7.67, 5.408, 10.846], [8.981, 5.245, 9.897], [3.324, 8.718, 12.065], [1.648, 9.165, 5.645], [3.771, 7.743, 5.267], [7.476, 1.032, 5.908], [4.163, 10.129, 11.722], [8.667, 5.42, 8.321], [2.398, 7.89, 15.654], [4.839, 10.36, 13.159], [6.654, 4.244, 10.329], [5.131, 8.196, 6.054], [2.1, 0.076, 18.12], [7.151, 5.95, 8.201], [3.136, 3.356, 7.21], [9.295, 8.611, 11.43], [9.757, 3.975, 6.299], [6.736, 9.93, 15.259], [4.71, 3.02, 7.182], [5.017, 10.178, 10.356], [1.711, 4.352, 9.404], [0.182, 9.459, 6.261], [2.316, 7.725, 5.963], [6.136, 0.165, 7.93], [9.752, 8.157, 5.924], [8.655, 4.036, 7.487], [6.038, 0.501, 6.37], [1.229, 8.556, 10.596], [9.465, 2.635, 5.494], [1.686, 4.582, 11.048], [4.958, 1.707, 6.244], [1.26, 6.576, 5.544], [10.224, 6.617, 6.109], [2.494, 7.68, 11.052], [5.217, 2.442, 11.46], [6.008, 2.797, 10.08], [7.984, 5.202, 12.41], [5.891, 5.716, 7.212], [1.317, 1.88, 8.512], [0.708, 3.971, 7.016], [6.383, 0.052, 9.511], [3.7, 2.4, 12.007], [0.189, 0.71, 8.671], [9.818, 6.382, 7.68], [7.032, 8.737, 12.593], [0.458, 9.828, 7.837], [9.933, 0.17, 5.545], [6.984, 1.505, 9.968], [9.016, 1.282, 6.261], [0.465, 10.133, 12.686], [6.062, 6.858, 6.038], [10.406, 0.3, 10.194], [9.345, 1.273, 7.882], [4.539, 5.926, 8.104], [3.624, 7.565, 9.921], [2.402, 7.455, 7.573], [0.491, 4.056, 11.946], [9.585, 5.311, 5.37], [0.123, 9.56, 11.233], [3.713, 2.396, 13.613], [4.741, 8.423, 7.625], [5.419, 5.491, 13.456], [6.985, 5.284, 13.744], [5.104, 2.772, 8.727], [7.682, 8.41, 11.171], [5.697, 9.625, 5.548], [1.774, 3.389, 8.081], [2.058, 6.172, 11.435], [5.662, 4.224, 6.612], [1.042, 8.652, 15.201], [3.788, 7.325, 8.38], [7.411, 9.39, 9.9], [4.043, 4.389, 25.102], [7.543, 9.641, 25.12], [5.793, 1.724, 24.005], [7.543, 0.609, 23.728], [5.708, 9.639, 21.606], [5.705, 4.428, 21.607], [5.795, 8.347, 25.489], [4.044, 3.136, 23.517], [7.547, 8.391, 23.534], [9.296, 7.498, 21.742], [7.389, 2.086, 19.827], [5.791, 5.536, 25.534], [5.79, 0.29, 25.541], [3.991, 1.819, 19.947], [5.779, 1.904, 21.876], [4.093, 10.017, 17.428], [4.048, 8.371, 21.296], [5.875, 5.761, 20.02], [5.827, 7.145, 21.89], [4.043, 0.608, 23.72], [9.319, 6.279, 19.844], [0.7, 3.322, 21.339], [4.043, 9.643, 25.117], [0.543, 0.61, 23.72], [0.543, 4.39, 25.107], [7.404, 3.275, 21.444], [4.045, 8.388, 23.533], [5.781, 0.603, 20.22], [7.542, 4.389, 25.105], [9.085, 8.946, 16.251], [2.293, 0.293, 25.538], [5.814, 0.507, 18.179], [7.803, 10.052, 20.209], [0.08, 4.709, 19.981], [2.295, 6.979, 24.014], [9.29, 3.097, 25.48], [0.169, 10.089, 20.399], [7.393, 6.529, 14.745], [3.978, 3.344, 21.36], [0.755, 8.435, 21.452], [9.296, 8.349, 25.49], [7.37, 8.447, 21.423], [9.236, 6.639, 17.945], [4.257, 7.04, 19.817], [7.544, 5.864, 23.722], [9.292, 1.727, 24.009], [2.243, 1.919, 21.856], [9.295, 6.98, 24.015], [2.295, 5.538, 25.535], [4.239, 4.433, 19.62], [9.504, 0.709, 17.987], [0.594, 7.434, 19.73], [2.323, 4.45, 21.358], [2.294, 3.097, 25.472], [0.538, 3.137, 23.523], [9.294, 0.292, 25.542], [2.293, 1.726, 24.003], [7.543, 3.137, 23.52], [6.46, 4.906, 18.326], [9.293, 5.537, 25.535], [0.545, 5.862, 23.721], [0.732, 2.065, 19.734], [0.544, 8.388, 23.533], [9.269, 0.985, 19.852], [0.543, 9.644, 25.116], [5.794, 6.98, 24.013], [5.792, 3.095, 25.474], [2.279, 0.569, 20.116], [2.662, 4.036, 17.206], [9.306, 2.255, 21.743], [4.044, 5.862, 23.716], [2.293, 8.35, 25.487], [5.346, 3.676, 15.767], [9.81, 3.8, 16.119], [9.696, 3.062, 13.743], [4.069, 1.13, 16.272], [0.292, 8.844, 17.631], [3.022, 3.734, 11.478], [0.8, 2.46, 17.119], [2.205, 7.428, 17.211], [5.32, 8.426, 17.086], [3.43, 9.19, 15.583], [0.888, 1.801, 14.948], [7.327, 9.164, 17.576], [8.008, 5.104, 16.599], [7.967, 4.989, 20.674], [2.296, 0.278, 14.176], [3.078, 0.907, 11.596], [4.84, 3.01, 17.796], [6.109, 1.557, 14.495], [4.071, 9.804, 19.677], [3.581, 4.52, 14.757], [2.4, 9.67, 21.535], [2.365, 5.724, 19.032], [7.524, 3.913, 14.442], [5.439, 8.165, 14.403], [7.348, 7.379, 19.743], [8.902, 9.543, 14.092], [7.182, 6.94, 10.697], [8.338, 1.249, 13.782], [2.332, 7.217, 21.898], [3.132, 6.807, 14.731]]}, "run_times": ["melt and quench of 2 cells with the learned potential PET-MAD, 64 runs (174 atoms): 2,395 to 6,739 s each on 4 vCPUs (AMD EPYC, Intel Xeon).", "r²SCAN relaxation, 128 runs (174 atoms): 139 to 1,175 s each on 16 vCPUs (AMD EPYC, Intel Xeon).", "HSE06 single point, 4 runs (174 atoms): 492 to 1,382 s each on 16 vCPUs (AMD EPYC, Intel Xeon)."]}